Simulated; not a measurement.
{"material": "rutile TiO₂ with 1 Mg for Ti and 1 O vacancy in 8 formula units, in the lowest arrangement found, stress-free", "wanted": "its permittivity, soft modes and gap, as a capacitor's dielectric", "series": ["rutile TiO₂ with n times 1 Mg for Ti and 1 O vacancy, in the lowest arrangement found, stress-free: the share changes", "rutile TiO₂ with 1 M for Ti and 1 O vacancy in 8 formula units, in the lowest arrangement found, stress-free: M changes", "rutile TiO₂ with 1 Mg for Ti in 8 formula units, made neutral, in the lowest arrangement found, stress-free: what makes it neutral changes"], "method": "Plane-wave PAW DFT in VASP 6.6.1 (a patched build, r10), at 0 K and without spin, in a neutral periodic cell, Ti₇MgO₁₅. It has a cutoff of 600 eV, mostly the GW potentials, a correction for Pulay stress, and 16 k-points, moved a quarter of a step off Γ. The learned potential PET-MAD relaxed all 5 distinct arrangements of the added and missing atoms. It then searched for distortions from 184 shaken starts, and PBEsol relaxed its lowest 3 minima and went on from the lowest. The arrangements had two searches, of which the second and longer favoured symmetric ones, and replaced the first only if PBEsol put it 3 meV per formula unit lower. Each functional relaxed the atoms and the lattice itself, and went on downhill wherever a vibration at Γ was unstable, alone or with a strain, whose stiffness was taken from the learned potential. So only distortions with this cell's period were tried. Force constants are by central differences: along all 66 directions in PBEsol, and along the soft and polar ones (11 in r²SCAN+rVV10 and 12 in the LDA) in the others, with PBEsol's between the rest. Optical permittivities and Born charges are by perturbation theory, which VASP doesn't have for meta-GGAs. So each permittivity that is labelled r²SCAN+rVV10 has that functional's structure and forces, but PBEsol's optical part and Born charges on that structure. For fields of 1 MV/cm, the atoms are relaxed at fixed strain under the field's forces on their zero-field Born charges, with the symmetry that the field leaves. Gaps are on a finer mesh through Γ. A hybrid's is for the r²SCAN+rVV10 structure, as PBEsol's gap there plus the hybrid's change from it on a coarse mesh. The dielectric-dependent hybrid is PBE0 with its share of exact exchange set to 1 over PBEsol's mean optical permittivity there.", "definitions": "Permittivities are relative and at fixed strain, for one domain with classical ions at 0 K, and have no part from moving walls, hopping defects or carriers. a, b and c are the conventional axes of the ideal rutile structure, as this cell deforms them. Where it shears them, values along a, b and c are along the three perpendicular directions that lie nearest to them. A mean is a third of the trace. A numerical range is for every force constant being 0.1 eV/Å² stiffer or softer, and a permittivity is given as over a value where a direction that carries a dipole is too flat to resolve. The permittivity between two fields is the change in electric displacement over the change in field, each applied to the relaxed cell. An axis's soft mode is the lowest transverse vibration that gives at least a tenth of the ions' permittivity along it, or else the one that gives most. Where several give about a tenth, a slight change in the forces can change which that is. A negative frequency is an imaginary one. A polar distortion is one that allows a polarisation which the ions on their ideal sites wouldn't, and may be only a dopant's off-centring. Shifts are from the nearest ideal sites, less the anions' mean shift. Their polarisation has no part from the electrons, and includes that of the atoms that move around a dopant or vacancy, which isn't ferroelectricity. Space groups hold within 0.012 Å, and coordinations are Hoppe's effective ones. A cell's framework is the bonds of the cations on Ti's sites, up to 1.3 times each one's mean length. The cell counts as its phase while it keeps most of the ideal framework's bonds, gains few others, and keeps roughly its shape, so it may be tilted, distorted, or rebuilt around a dopant.", "known_errors": ["Against measurements, where the first method is judged by marks that were set beforehand. In these checks alone, a cell with any polar distortion counts as having a 1/ε of 0, since none of the measured crystals is ferroelectric.", "1/ε of rutile, anatase, SnO₂ and GeO₂ at room temperature, in r²SCAN+rVV10, PBEsol and the LDA: 7 values are off by a mean 27%, 31% and 21%, or with signs −23%, −31% and −19% (mark 20%). That misses.", "1/ε of rutile, titanates and BaZrO₃ under 50 K, in r²SCAN+rVV10, PBEsol and the LDA: 6 values are off by a mean 32%, 49% and 31%, or with signs −27%, −49% and −2.7% (mark 20%). That misses.", "1/ε between undoped oxides or their axes, in r²SCAN+rVV10, PBEsol and the LDA: 20 changes are off by 23%, 24% and 26% of their mean size (mark 50%); the sign is right in 20, 20 and 20 of 20 (mark 80%). That passes. Scored again afterwards, with each polar cell's own permittivity: 20 changes are off by 24%, 26% and 26% of their mean size; the sign is right in 20, 19 and 20 of 20.", "1/ε with doping or alloying, in rutile, perovskites and MgO, where Al in rutile has only a sign, in r²SCAN+rVV10, PBEsol and the LDA: 7 changes are off by 132%, 122% and 136% of their mean size (mark 50%); the sign is right in 8, 5 and 7 of 10 (mark 80%). That misses. Scored again afterwards, with each polar cell's own permittivity: 7 changes are off by 62%, 72% and 63% of their mean size; the sign is right in 8, 6 and 7 of 10.", "SrTiO₃'s permittivity between ±1 MV/cm at room temperature, from a fit that is probably extrapolated, and which of two directions in rutile a field lowers more, in r²SCAN+rVV10, PBEsol and the LDA: 1 value is off by 39%, 54% and 17%, or with signs 39%, 54% and 17% (mark 30%); the sign is right in 1, 1 and 1 of 1 (mark 100%). That misses.", "Undoped oxides' soft modes at room temperature, in r²SCAN+rVV10, PBEsol and the LDA: 11 values are off by a mean 17%, 27% and 15%, or with signs −14%, −27% and −9% (mark 15%). That misses.", "Undoped oxides' lattice constants at room temperature, in r²SCAN+rVV10, PBEsol and the LDA: 12 values are off by a mean 0.2%, 0.3% and 1.2%, or with signs −0.2%, −0.3% and −1.2% (mark 0.5%). That passes.", "Undoped oxides' optical permittivity, which for the first method is PBEsol's on its structure, in r²SCAN+rVV10, PBEsol and the LDA: 7 values are off by a mean 15%, 16% and 15%, or with signs 15%, 16% and 15% (mark 10%). That misses.", "Undoped oxides' gaps, mostly optical ones, in HSE06, the dielectric-dependent hybrid, r²SCAN+rVV10, PBEsol and the LDA: 18 values are off by a mean 8%, 6%, 29%, 42% and 40%, or with signs −2.6%, 3.0%, −29%, −42% and −40% (mark 10%); 11 changes are off by 38%, 20%, 38%, 48% and 43% of their mean size (mark 50%); the sign is right in 10, 11, 10, 9 and 10 of 11 (mark 80%). That passes.", "Undoped rutile TiO₂ is much too soft here. Its permittivity in r²SCAN+rVV10 is about 270 along a and 440 along c, against a measured 90 and 167 at room temperature, and 115 and 251 at 4 K (Samara and Peercy). So it probably turns polar too readily with strain or dopants. In PBEsol even the stress-free crystal distorts, by its vibration at (½, ½, ¼), which the real one doesn't.", "A ferroelectric cell's permittivity is that of one frozen domain. So a dopant or strain that makes it more polar can lower it here, and yet raise it at room temperature, by bringing the Curie point nearer. No such permittivity has a check against measurements.", "A finer k-mesh moved a soft mode's force constant by up to 0.1 eV/Å² in rutile, anatase and SrTiO₃, which is about 3% of a permittivity of 100, and 30% of one of 1,000. Equivalent axes can differ by as much. Four cases were repeated whole on finer meshes, which moved their gaps by under 1%.", "In the first 63 repeats in Quantum ESPRESSO, with other potentials, PBEsol's 1/ε differed by a median 3%. Soft crystals differed more: KTaO₃'s permittivity was about 330 here and 2,500 there, and BaO's 109 and 75.", "A doped cell is one arrangement, and not an average over them. So the arrangement, and the cell's shape, can decide the sign of a change, and of a trend with the share.", "The learned potential slightly favours polar forms. Of the first 135 cells that were searched again from another seed, two ended lower, by 1 and 4 meV per formula unit. "], "doubts": ["Some of these results are doubtful; see the notes after them."], "static_permittivity_along_a_b_c": {"r²SCAN+rVV10": [69.1, 69.1, 98.2], "PBEsol": [87.3, 87.3, 138], "LDA": [63.0, 63.0, 85.7]}, "mean_static_permittivity": {"r²SCAN+rVV10": 78.8, "PBEsol": 104, "LDA": 70.6}, "principal_static_permittivities": {"r²SCAN+rVV10": [66.1, 69.1, 101], "PBEsol": [71.8, 99.3, 142], "LDA": [60.9, 62.5, 88.4]}, "optical_permittivity_along_a_b_c": {"PBEsol on the r²SCAN+rVV10 structure": [6.05, 6.05, 6.85], "PBEsol": [6.0, 6.0, 6.83], "LDA": [6.1, 6.1, 6.91]}, "along c (the most polarisable axis in PBEsol)": {"static_permittivity's_numerical_range": {"r²SCAN+rVV10": [94.4, 102], "PBEsol": [130, 147], "LDA": [83.0, 88.7]}, "permittivity_between_fields_of_±1_MV_per_cm": {"r²SCAN+rVV10": 93.3, "PBEsol": 119, "LDA": 82.2}, "polarisation_gained_in_each_field_uC_per_cm2": {"r²SCAN+rVV10": [7.92, 8.43], "PBEsol": [10.64, 10.31], "LDA": [7.24, 7.15]}, "energy_stored_in_each_field_J_per_cm3": {"r²SCAN+rVV10": [3.8, 4.12], "PBEsol": [4.97, 4.79], "LDA": [3.53, 3.46]}}, "soft_mode_along_a_b_c_per_cm": {"r²SCAN+rVV10": [90, 90, 116], "PBEsol": [33, 33, 88], "LDA": [91, 91, 120]}, "its_share_of_the_ions'_permittivity": {"r²SCAN+rVV10": [0.12, 0.12, 0.3], "PBEsol": [0.21, 0.21, 0.29], "LDA": [0.12, 0.12, 0.12]}, "the_cell's_lowest_and_highest_optical_vibration_per_cm": {"PBEsol": [33, 846]}, "gap_eV": {"r²SCAN+rVV10": 2.58, "PBEsol": 2.21, "LDA": 2.19, "HSE06": 3.78, "dielectric-dependent hybrid": 3.65}, "dielectric-dependent_hybrid's_share_of_exact_exchange": 0.158, "space_group": {"r²SCAN+rVV10": "Cm, whose arrangement is itself polar", "PBEsol": "Cm, whose arrangement is itself polar", "LDA": "Cm, whose arrangement is itself polar"}, "a_b_c_A": {"r²SCAN+rVV10": [4.599, 4.599, 2.982], "PBEsol": [4.61, 4.61, 2.974], "LDA": [4.565, 4.565, 2.952]}, "angles_deg": {"r²SCAN+rVV10": [89.9, 89.9, 88.5], "PBEsol": [89.9, 89.9, 88.4], "LDA": [89.9, 89.9, 88.5]}, "volume_per_formula_unit_A3": {"r²SCAN+rVV10": 31.53, "PBEsol": 31.59, "LDA": 30.76}, "mean_polar_shift_of_Ti_along_a_b_c_A": {"r²SCAN+rVV10": [0.0, 0.0, -0.09], "PBEsol": [-0.001, -0.001, -0.099], "LDA": [0.004, 0.004, -0.094]}, "polarisation_of_the_ions'_shifts_by_formal_charges_uC_per_cm2": {"r²SCAN+rVV10": 14.5, "PBEsol": 16.1, "LDA": 15.5}, "what_explains_them_in_r²SCAN+rVV10": {"by_element": {"Mg": {"mean_bond_A": 1.989, "shortest_bond_A": 1.973, "coordination": 5.0, "largest_shift_A": 0.14, "mean_PBEsol_born_charge_along_a_b_c_e": [2.36, 2.36, 2.37]}, "Ti": {"mean_bond_A": 1.931, "shortest_bond_A": 1.745, "coordination": 5.4, "largest_shift_A": 0.4, "mean_PBEsol_born_charge_along_a_b_c_e": [5.5, 5.5, 6.42]}, "O": {"largest_shift_A": 0.19, "mean_PBEsol_born_charge_along_a_b_c_e": [-2.72, -2.72, -3.15]}}, "framework's_bonds": {"ideal": 45, "lost": 0, "new": 0}, "cations_on_the_sites_beside_each_anion_vacancy": ["Mg Ti Ti"], "valence_edge": {"over_the_mean_potential_at_the_oxygen_cores_eV": 122.61, "elements'_shares": {"O": 0.97}}, "conduction_edge": {"over_the_mean_potential_at_the_oxygen_cores_eV": 125.18, "elements'_shares": {"Ti": 0.94, "O": 0.06}}}, "changes": {"from": "rutile TiO₂, stress-free", "1000 over the mean static permittivity": {"r²SCAN+rVV10": 9.6, "PBEsol": 7.5, "LDA": 10.1, "methods_agree_on_the_sign": "yes"}, "the permittivity between fields of ±1 MV/cm along the most polarisable axis": {"r²SCAN+rVV10": -210.7, "PBEsol": -296.0, "LDA": -189.8, "methods_agree_on_the_sign": "yes"}, "the gap, in eV": {"r²SCAN+rVV10": 0.37, "PBEsol": 0.34, "LDA": 0.35, "HSE06": 0.38, "dielectric-dependent hybrid": 0.65, "methods_agree_on_the_sign": "yes"}}, "r²SCAN+rVV10_structure": {"cell_A": [[4.658, 4.658, 0.004], [4.54, -4.54, 0.0], [-4.601, -0.062, -5.967]], "fractional_positions": {"Mg": "0.3522 0.8631 0.7262", "Ti": "0.1221 0.6327 0.2653; 0.8954 0.3899 0.7798; 0.2328 0.2530 0.5060; 0.6213 0.1470 0.2941; 0.0622 0.0004 0.0007; 0.7353 0.7474 0.4949; 0.4987 0.4942 0.9884", "O": "0.3758 0.1816 0.7470; 0.3758 0.5653 0.7470; 0.0299 0.7378 0.4756; 0.4406 0.7393 0.4785; 0.1138 0.3101 0.2375; 0.1138 0.9275 0.2375; 0.1974 0.4986 0.9972; 0.8760 0.0699 0.7565; 0.8760 0.6866 0.7565; 0.5514 0.2553 0.5106; 0.9429 0.2530 0.5061; 0.6266 0.4199 0.2448; 0.3362 0.0039 0.0078; 0.6266 0.8249 0.2448; 0.8023 0.4986 0.9972"}}, "notes_on_the_results": {"doubts": ["In PBEsol and the LDA the cell is polar, so its permittivity may be a frozen ferroelectric's, and far from that at room temperature."]}, "run_times": ["a search with the learned potential PET-MAD, 4 runs (23 atoms): 64 to 147 s each on 16 vCPUs (AMD EPYC, Intel Xeon).", "a search with the learned potential PET-MAD, 4 runs (23 atoms): 111 to 199 s each on 32 vCPUs (AMD EPYC).", "PBEsol relaxation in VASP, 17 runs (23 atoms): 82 to 376 s each on 16 vCPUs (AMD EPYC, Intel Xeon).", "PBEsol forces on displaced atoms in VASP, 9 runs (23 atoms): 739 to 1,639 s each on 16 vCPUs (AMD EPYC, Intel Xeon).", "r²SCAN+rVV10 relaxation in VASP, 4 runs (23 atoms): 333 to 1,300 s each on 16 vCPUs (AMD EPYC, Intel Xeon).", "PBEsol permittivity and Born charges by perturbation theory in VASP, 3 runs (23 atoms): 583 to 1,073 s each on 16 vCPUs (AMD EPYC, Intel Xeon).", "r²SCAN+rVV10 forces on displaced atoms in VASP, 8 runs (23 atoms): 592 to 1,053 s each on 16 vCPUs (AMD EPYC, Intel Xeon).", "r²SCAN+rVV10 relaxation under constant forces in VASP, 2 runs (23 atoms): 1,218 to 1,220 s each on 16 vCPUs (AMD EPYC).", "r²SCAN+rVV10 levels on a fine mesh in VASP (23 atoms): 459 s on 16 vCPUs (AMD EPYC).", "PBEsol relaxation under constant forces in VASP, 2 runs (23 atoms): 226 to 276 s each on 16 vCPUs (Intel Xeon).", "PBEsol levels on a fine mesh in VASP, 5 runs (23 atoms): 239 to 443 s each on 16 vCPUs (AMD EPYC, Intel Xeon).", "LDA relaxation in VASP, 4 runs (23 atoms): 65 to 546 s each on 16 vCPUs (AMD EPYC, Intel Xeon).", "LDA forces on displaced atoms in VASP, 5 runs (23 atoms): 91 to 923 s each on 16 vCPUs (AMD EPYC).", "LDA permittivity and Born charges by perturbation theory in VASP (23 atoms): 894 s on 16 vCPUs (AMD EPYC).", "LDA relaxation under constant forces in VASP, 2 runs (23 atoms): 256 to 264 s each on 16 vCPUs (AMD EPYC).", "LDA levels on a fine mesh in VASP (23 atoms): 317 s on 16 vCPUs (AMD EPYC).", "HSE06 single point in VASP, 4 runs (23 atoms): 523 to 658 s each on 32 vCPUs (AMD EPYC, Intel Xeon).", "dielectric-dependent hybrid single point in VASP (23 atoms): 383 s on 32 vCPUs (Intel Xeon).", "a relaxation with the learned potential PET-MAD (23 atoms): 60 s on 8 vCPUs (AMD EPYC)."]}